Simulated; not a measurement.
{"formula": "Mg3Sb2", "space_group": "P-3m1", "property": "the band gap in the modified Becke–Johnson potential, a semilocal stand-in for a hybrid", "method": {"name": "the mBJ potential, starting from the crystal as relaxed in r²SCAN+rVV10", "program": "VASP 6.6.1", "run_in": "mBJ", "in_general": "Tran and Blaha's potential (2009) is made for gaps. It is self-consistent on the ground state's structure and magnetic order, without spin–orbit coupling. In our tests against measured gaps, it erred by 0.2 eV without bias for 29 common s–p semiconductors, where r²SCAN was 0.55 too low. mBJ averaged 0.7 too low for wide-gap insulators, 0.4 for empty d shells and 1.3 for copper(I). Open d shells can be far off. VASP gives the potential and its levels, and our own scripts find the band edges.", "caveats": ["The authors of mBJ fitted its two parameters to the measured band gaps of 23 solids, and this crystal may have been among them."]}, "values": {"band_gap_in_mBJ_in_eV": 0.73, "excess_of_the_least_direct_gap_over_the_band_gap_in_mBJ_in_eV": 1.08}, "structure": {"cell": {"a": 4.554, "c": 7.216}, "sites": [["Mg", "1a", 0, 0, 0], ["Mg", "2d", "1/3", "2/3", 0.3666], ["Sb", "2d", "1/3", "2/3", 0.7721]], "relaxed_in": "r²SCAN+rVV10", "starting_structure": "a measured one from the Crystallography Open Database"}, "notes_on_the_results": {"notes": ["Band gap in mBJ, by VASP, on the structure that r²SCAN+rVV10 gave: 0.73 eV, indirect, from Γ to a point near k = (0.43, 0, 0.35). The least direct gap is 1.81 eV, at M. Here k is in the reciprocal axes of the conventional cell.", "The potential's strength c, which follows from the cell's mean of |∇ρ|/ρ, is 1.12. Becke and Johnson's own potential has c = 1.", "Band gap in r²SCAN+rVV10 itself, by our DFT code in the ground state: 0.56 eV, indirect, from Γ to K."]}, "run_times": {"this_calculation": ["VASP, mBJ ground state and band-edge search (5 atoms, 196 k-points): 1.9 min on 16 vCPUs (AMD EPYC)."]}}